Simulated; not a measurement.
{"formula": "Ba2Ag3Zn4Sn", "space_group": "P-4m2", "property": "Bader charges", "method": {"name": "r²SCAN, with Bader's analysis of the density", "program": "our DFT code", "known_error": "In our tests on over 100 crystals, our DFT code's and VASP's mean charges of an element differed by 0.01 e in the median, and by about 0.3 e at most, in perchlorates, where our DFT code's match a calculation with all the electrons."}, "notes": ["Sites are numbered by element in the order of the structure's list, and are given only where an element's atoms differ by 0.05 e or more.", "A Bader charge is not an oxidation state: in a salt it's usually smaller, and in an alloy it also counts how the atoms share the space.", "Our own script averages the atoms' charges, and gives any maximum of the density on a bond between two like atoms of a non-metal or metalloid to those atoms.", "Electrons between the atoms, as in an electride, count as an atom's unless the density has a maximum there.", "The values leave out spin–orbit coupling."], "values": {"mean_charges_e": {"Ba": 1.26, "Ag": -0.6, "Zn": -0.07, "Sn": -0.43}, "charges_of_unlike_sites_e": {"Ag1": -0.43, "Ag2": -0.69, "Zn1": 0.01, "Zn2": 0.0, "Zn3": -0.15}, "mean_basin_volumes_Å3": {"Ba": 27.2, "Ag": 25.4, "Zn": 19.5, "Sn": 28.9}}, "structure": {"cell": {"a": 4.669, "c": 10.89}, "sites": [["Ba", "2g", 0, 0.5, 0.2549], ["Ag", "1a", 0, 0, 0], ["Ag", "2g", 0, 0.5, 0.6175], ["Zn", "1c", 0.5, 0.5, 0.5], ["Zn", "1d", 0, 0, 0.5], ["Zn", "2g", 0, 0.5, 0.8636], ["Sn", "1b", 0.5, 0.5, 0]], "relaxed_in": "r²SCAN", "starting_structure": "a calculated one from the Alexandria database"}, "ground_state": {"method": "r²SCAN", "program": "our DFT code", "energy_above_hull_meV_per_atom": 87, "magnetic_order": "none"}, "run_times": {"this_property": ["Our DFT code, r²SCAN single point with Bader charges (10 atoms, 384 k-points): 44 s on 4 vCPUs (AMD EPYC)."]}}